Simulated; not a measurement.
{"formula": "SrCa2Pd7B2", "space_group": "R-3m", "property": "Bader charges", "method": {"name": "r²SCAN, with Bader's analysis of the density", "program": "our DFT code", "known_error": "In our tests on over 100 crystals, our DFT code's and VASP's mean charges of an element differed by 0.01 e in the median, and by about 0.3 e at most, in perchlorates, where our DFT code's match a calculation with all the electrons."}, "notes": ["Sites are numbered by element in the order of the structure's list, and are given only where an element's atoms differ by 0.05 e or more.", "A Bader charge is not an oxidation state: in a salt it's usually smaller, and in an alloy it also counts how the atoms share the space.", "Our own script averages the atoms' charges, and gives any maximum of the density on a bond between two like atoms of a non-metal or metalloid to those atoms.", "Electrons between the atoms, as in an electride, count as an atom's unless the density has a maximum there."], "structure": {"cell": {"a": 5.553, "c": 22.786}, "sites": [["Sr", "3a", 0, 0, 0], ["Ca", "6c", 0, 0, 0.1466], ["Pd", "3b", 0, 0, 0.5], ["Pd", "18h", 0.1659, 0.8341, 0.3981], ["B", "6c", 0, 0, 0.3318]], "relaxed_in": "r²SCAN", "starting_structure": "a calculated one from the Open Quantum Materials Database"}, "values": {"mean_charges_e": {"Sr": 1.36, "Ca": 1.37, "Pd": -0.61, "B": 0.09}, "charges_of_unlike_sites_e": {"Pd1": -0.8, "Pd2": -0.58}, "mean_basin_volumes_Å3": {"Sr": 16.4, "Ca": 14.4, "Pd": 20.4, "B": 7.6}}, "ground_state": {"method": "r²SCAN", "program": "our DFT code", "energy_above_hull_meV_per_atom": 47, "magnetic_order": "none"}, "run_times": {"this_property": ["Our DFT code, r²SCAN single point with Bader charges (12 atoms, 500 k-points): 25 s on 4 vCPUs (AMD EPYC)."]}}